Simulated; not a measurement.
{"formula": "CaMgAu", "space_group": "Pnma", "property": "orbital make-up of the electronic states", "method": {"name": "r²SCAN, with Löwdin's projections of the states", "program": "our DFT code", "known_error": "In our tests on 61 crystals, our DFT code and VASP agreed within 0.05 eV on a centre and 1 point on a share nine times in ten, but another choice of orbitals often changes a share by 10 to 60% of itself, and typically moves a centre by 0.1 eV, or by 0.3 for an early metal's d and 0.7 for a metal's p."}, "notes": ["Our DFT code projects the states on free atoms' orbitals, made orthogonal by Löwdin's method, and our own script averages over energy, so counts and shares are approximate.", "A shell's centre is the mean energy of the middle 80% of its filled states, over all its element's atoms, and its marks are the means around their 10% and 90% points. Its count includes its share of the bonds, so a formally empty shell has one too.", "Energies are from the Fermi level, and states are counted down to −12 eV. A shell may have gaps between its marks, so its centre is a mean and needn't be a level. Weight in a distant band can pull a mark far out, and the centre too.", "Densities of states are of both spins, and are converged to about 5%, except beside narrow peaks and in dips. Those at the Fermi level are averaged over about 0.1 eV, so beside a steep edge they take in its tail.", "The empty d shell of Ca is projected on for the shares, and not for the counts.", "The d shell of Ca is wide enough to take in part of the neighbours' states, so its weight at the Fermi level can be too high.", "These states are calculated without spin–orbit coupling, which would split Au 5d."], "caution": "Some of these results are doubtful; see the notes after them.", "structure": {"cell": {"a": 7.419, "b": 4.382, "c": 8.677}, "sites": [["Ca", "4c", 0.0348, 0.25, 0.1748], ["Mg", "4c", 0.1374, 0.25, 0.5613], ["Au", "4c", 0.2663, 0.25, 0.8737]], "relaxed_in": "r²SCAN", "starting_structure": "a calculated one from the Materials Cloud three-dimensional crystals database, as copied in the data set Massive Atomic Diversity"}, "values": {"filled_shells": {"Au 5d": {"electrons_per_atom": 9.8, "centre_eV": -4.96, "lower_mark_eV": -5.3, "upper_mark_eV": -4.6}}, "states_at_the_fermi_level_per_eV_per_atom": 0.47, "mean_states_per_eV_per_atom_in_ranges_from_the_fermi_level": {"−1.5 to 0 eV": 0.37, "−0.3 to 0 eV": 0.5, "0 to 0.3 eV": 0.48, "0 to 1.5 eV": 0.57}, "shares_at_the_fermi_level_percent": {"Ca 3d": 34, "Au 5d": 3, "the rest": 63}, "states_at_the_fermi_level_per_eV_per_atom_of_its_element": {"Ca 3d": 0.48, "Au 5d": 0.038}}, "ground_state": {"method": "r²SCAN", "program": "our DFT code", "energy_above_hull_meV_per_atom": 0, "magnetic_order": "none"}, "notes_on_the_results": {"notes": ["Within 1.5 eV of the Fermi level the density of states, per eV and atom and averaged over about 0.1 eV, is highest (0.80) at +1.05 eV. It stays above half of that from −0.47 to +1.43 eV. Within 1.5 eV of the Fermi level it is lowest (0.29) at −1.20 eV.", "The rest of the states lies in shells that aren't named, such as most elements' outer s, or in no orbital, as between the atoms. At the Fermi level it is so large that the named shells are a poor description. Most metals' empty p shells aren't projected on, so their neighbours' counts and shares take in part of that weight."]}, "run_times": {"this_property": ["Our DFT code, r²SCAN single point with density of states, 2 runs (12 atoms, 160 k-points, 1,080-point k-mesh for the density of states): 18 to 21 s each on 16 vCPUs (AMD EPYC).", "Of these, the runs added for the analysis of the shells used 5.6 vCPU-minutes.", "Of these, the runs added for the analysis of the Fermi level used 4.8 vCPU-minutes."]}}